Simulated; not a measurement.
{"formula": "Rb2GdTbTe4", "space_group": "P-3m1", "property": "band gap", "method": {"name": "HSE06, without phonons or spin–orbit coupling", "program": "our DFT code", "known_error": "In our tests on six semiconductors with 4f electrons in the core, HSE06's gap was narrower than the measured one, mostly an edge of absorption, by 0.35 eV on average and by up to 0.6."}, "notes": ["Whether the gap is direct is judged in the zone of the magnetic cell, which is twice as large as the crystal's primitive cell and folds its bands.", "Spin–orbit coupling, which is left out, may narrow this gap.", "In our tests on 257 tellurides, it took 0.2 eV off the gap in the median, and up to 0.6.", "Real 4f levels can lie within the gap, and absorb light below it.", "HSE06 with spin–orbit coupling isn't set up here for magnets.", "The remaining notes are on the crystal's structure and ground state.", "Tb is calculated as trivalent, with its 4f electrons held in the core, so their moment and levels are left out. Its PAW file is pslibrary's, regenerated with an added f projector that was set by agreement with VASP.", "r²SCAN+rVV10 can choose the wrong magnetic order, or give one to a crystal that really has none."], "values": {"band_gap_eV": 1.98, "gap_type": "direct", "least_direct_gap_eV": 1.98, "band_gap_with_spin_orbit_eV": null}, "structure": {"cell": {"a": 4.502, "c": 16.928}, "sites": [["Rb", "2d", "1/3", "2/3", 0.2507], ["Gd", "1a", 0, 0, 0], ["Tb", "1b", 0, 0, 0.5], ["Te", "2d", "1/3", "2/3", 0.6007], ["Te", "2d", "1/3", "2/3", 0.898]], "relaxed_in": "r²SCAN+rVV10", "starting_structure": "a calculated one from the Open Quantum Materials Database"}, "ground_state": {"method": "r²SCAN+rVV10", "program": "our DFT code", "energy_above_hull_meV_per_atom": 3, "band_gap_eV": 1.62, "magnetic_order_without_the_4f_moments_of_Tb": "antiferromagnetic"}, "run_times": {"this_property": ["Our DFT code, HSE06 single point with band energies (16 atoms, 18 k-points, bands at 8 k-points, spin-polarised): 14 min on 32 vCPUs (Intel Xeon).", "Our DFT code, PBEsol+U single point (16 atoms, 6 k-points, spin-polarised): 1.9 min on 4 vCPUs (Intel Xeon).", "Our DFT code, HSE06 single point (16 atoms, 18 k-points, spin-polarised): 4.9 min on 32 vCPUs (Intel Xeon).", "Together these used 10 vCPU-hours."]}}